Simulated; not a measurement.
{"formula": "CaCuAu11", "space_group": "C2/m", "property": "orbital make-up of the electronic states", "method": {"name": "r²SCAN, with Löwdin's projections of the states", "program": "our DFT code", "known_error": "In our tests on 61 crystals, our DFT code and VASP agreed within 0.05 eV on a centre and 1 point on a share nine times in ten, but another choice of orbitals often changes a share by 10 to 60% of itself, and typically moves a centre by 0.1 eV, or by 0.3 for an early metal's d and 0.7 for a metal's p."}, "notes": ["Our DFT code projects the states on free atoms' orbitals, made orthogonal by Löwdin's method, and our own script averages over energy, so counts and shares are approximate.", "A shell's centre is the mean energy of the middle 80% of its filled states, over all its element's atoms, and its marks are the means around their 10% and 90% points. Its count includes its share of the bonds, so a formally empty shell has one too.", "Energies are from the Fermi level, and states are counted down to −12 eV. A shell may have gaps between its marks, so its centre is a mean and needn't be a level. Weight in a distant band can pull a mark far out, and the centre too.", "Densities of states are of both spins, and are converged to about 5%, except beside narrow peaks and in dips. Those at the Fermi level are averaged over about 0.1 eV, so beside a steep edge they take in its tail.", "The empty d shell of Ca is projected on for the shares, and not for the counts.", "The d shell of Ca is wide enough to take in part of the neighbours' states, so its weight at the Fermi level can be too high.", "These states are calculated without spin–orbit coupling, which would split Au 5d."], "caution": "Some of these results are doubtful; see the notes after them.", "structure": {"cell": {"a": 5.571, "b": 13.354, "c": 7.006, "beta": 112.01}, "sites": [["Ca", "2a", 0, 0, 0], ["Cu", "2d", 0, 0.5, 0.5], ["Au", "2c", 0, 0, 0.5], ["Au", "4e", 0.25, 0.25, 0], ["Au", "8j", 0.0965, 0.3947, 0.2196], ["Au", "8j", 0.1839, 0.1678, 0.352]], "relaxed_in": "r²SCAN", "starting_structure": "a calculated one from the Alexandria database"}, "values": {"filled_shells": {"Cu 3d": {"electrons_per_atom": 9.8, "centre_eV": -2.47, "lower_mark_eV": -4.4, "upper_mark_eV": -1.7}, "Au 5d": {"electrons_per_atom": 9.8, "centre_eV": -4.32, "lower_mark_eV": -6.3, "upper_mark_eV": -2.4}}, "states_at_the_fermi_level_per_eV_per_atom": 0.25, "mean_states_per_eV_per_atom_in_ranges_from_the_fermi_level": {"−1.5 to 0 eV": 0.28, "−0.3 to 0 eV": 0.25, "0 to 0.3 eV": 0.26, "0 to 1.5 eV": 0.29}, "shares_at_the_fermi_level_percent": {"Au 5d": 25, "Ca 3d": 6, "Cu 3d": 3, "the rest": 66}, "states_at_the_fermi_level_per_eV_per_atom_of_its_element": {"Ca 3d": 0.2, "Cu 3d": 0.11, "Au 5d": 0.073}}, "ground_state": {"method": "r²SCAN", "program": "our DFT code", "energy_above_hull_meV_per_atom": 21, "magnetic_order": "none"}, "notes_on_the_results": {"notes": ["Within 1.5 eV of the Fermi level the density of states, per eV and atom and averaged over about 0.1 eV, is highest (0.38) at the upper end of that range. Within 1.5 eV of the Fermi level it is lowest (0.24) at −0.05 eV.", "The rest of the states lies in shells that aren't named, such as most elements' outer s, or in no orbital, as between the atoms. At the Fermi level it is so large that the named shells are a poor description. Most metals' empty p shells aren't projected on, so their neighbours' counts and shares take in part of that weight."]}, "run_times": {"this_property": ["Our DFT code, r²SCAN single point with density of states, 2 runs (13 atoms, 384 k-points, 1,960-point k-mesh for the density of states): 72 s to 2.9 min each on 16 vCPUs.", "Of these, the runs added for the analysis of the shells (methods run: r²SCAN) used 46 vCPU-minutes.", "Of these, the runs added for the analysis of the Fermi level (methods run: r²SCAN) used 19 vCPU-minutes.", "A calculation may also rest on runs that weren't added for it."]}}